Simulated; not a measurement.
{"formula": "Hf2Ir2Au", "space_group": "P4/mbm", "property": "electric field gradients and quadrupole couplings", "method": {"name": "r²SCAN", "program": "dft", "known_error": "These runs use's own PAW data, which differ from the ground state's."}, "notes": ["The gradients are for atoms at rest. Vzz is the tensor's principal value of largest size. A coupling is the size of eQVzz/h, for the isotope's tabulated quadrupole moment Q (Stone, IAEA, INDC(NDS)-0833, 2021).", "Spin–orbit coupling is left out, which can move the gradients at and beside Hf, Ir and Au. In our tests it moved some heavy elements' by next to nothing, and Bi's in Bi₂Se₃ by over half."], "caution": "Some of these results are doubtful; see the notes after them.", "values": {"sites": {"Hf": {"Vzz_1e21_V_per_m2": 22.1, "asymmetry": 0.4, "isotope": "177Hf", "quadrupole_coupling_size_MHz": 1797, "highest_NQR_line_MHz": 379}, "Ir": {"Vzz_1e21_V_per_m2": 9.07, "asymmetry": 0.37, "isotope": "191Ir", "quadrupole_coupling_size_MHz": 179, "highest_NQR_line_MHz": 91.5}, "Au": {"Vzz_1e21_V_per_m2": 27.1, "asymmetry": 0.0, "Vzz_axis": "along c (towards a neighbouring Au)", "isotope": "197Au", "quadrupole_coupling_size_MHz": 358, "highest_NQR_line_MHz": 179}}}, "structure": {"cell": {"a": 7.596, "c": 3.122}, "sites": [["Hf", "4g", 0.1607, 0.6607, 0], ["Ir", "4h", 0.3633, 0.8633, 0.5], ["Au", "2b", 0, 0, 0.5]], "relaxed_in": "r²SCAN", "starting_structure": "a calculated one from the Alexandria database"}, "ground_state": {"method": "r²SCAN", "program": "dft", "energy_above_hull_meV_per_atom": 75, "magnetic_order": "none"}, "notes_on_the_results": {"notes": ["By Löwdin's projections in the DFT code, Au's d orbitals hold 9.64 electrons, and dxy + dx²−y² − (dxz + dyz)/2 − dz² is −0.08, with z along the axis of Vzz. These counts move charge from anions to cations, so they compare only between sites with like neighbours, and to about 0.03 electron. A positive imbalance makes Vzz more positive, but uneven p orbitals, which aren't counted, often outweigh it.", "The gradient at Au is less sure than the known error says. Those of linear gold(I) were 11 to 38% too small, and those of square-planar gold(III) up to 1.9 mm/s off, most of all where the measured one is near zero.", "The gradient at Ir is less sure than the known error says.", "At Hf and Ir, a coarser mesh of k-points may change the gradient by up to a quarter, or by 0.04 × 10²¹ V/m² where it is small."]}, "run_times": {"this_property": ["r²SCAN single point with electric field gradients (10 atoms, 2,176 k-points): 3.0 min on 4 vCPUs (Intel Xeon).", "r²SCAN single point with electric field gradients on a coarser k-mesh as a check (10 atoms, 1,000 k-points): 3.1 min on 4 vCPUs (Intel Xeon).", "r²SCAN single point (10 atoms, 500 k-points): 51 s on 4 vCPUs (Intel Xeon).", "Together these used 28 vCPU-minutes."]}}